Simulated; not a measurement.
{"formula": "Ce(AsO4)F", "space_group": "Pnma", "property": "band gap", "method": {"name": "HSE06, without phonons or spin–orbit coupling, but for the values that name the coupling", "program": "dft", "known_error": "In our three tests on gaps that end in an empty f level, HSE06 without spin–orbit coupling lay 0 to 1.1 eV above the measured optical gap."}, "notes": ["The change that spin–orbit coupling makes to the gap is from HSE06 made self-consistent with it."], "values": {"band_gap_eV": 3.26, "gap_type": "direct", "valence_top_at": "Γ", "conduction_bottom_at": "Γ", "least_direct_gap_eV": 3.26, "band_gap_with_spin_orbit_eV": 3.17, "least_direct_gap_with_spin_orbit_eV": 3.17}, "structure": {"cell": {"a": 8.727, "b": 7.115, "c": 6.642}, "sites": [["Ce", "4c", 0.0462, 0.25, 0.1487], ["As", "4c", 0.3975, 0.25, 0.8238], ["O", "4c", 0.0213, 0.25, 0.4843], ["O", "4c", 0.2154, 0.25, 0.8995], ["O", "8d", 0.0703, 0.5679, 0.1639], ["F", "4c", 0.2923, 0.25, 0.2984]], "relaxed_in": "r²SCAN", "starting_structure": "a measured one from the Crystallography Open Database"}, "ground_state": {"method": "r²SCAN", "program": "dft", "energy_above_hull_meV_per_atom": 0, "band_gap_eV": 1.85, "magnetic_order": "none"}, "run_times": {"this_property": ["HSE06 single point with band energies, 2 runs (28 atoms, bands at 6 k-points): 3.1 min (12 k-points) and 6.8 min (36 k-points) on 16 vCPUs (AMD EPYC).", "r²SCAN+SOC single point with band energies (28 atoms, 3×3×3 k-mesh, with a search for the band edges over many further k-points): 13 min on 16 vCPUs (AMD EPYC).", "HSE06+SOC single point (28 atoms, 12 k-points): 28 min on 16 vCPUs (AMD EPYC).", "Together these used 14 vCPU-hours."]}}